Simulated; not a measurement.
{"formula": "NdSb", "space_group": "Fm-3m", "property": "Seebeck coefficient against doping and temperature", "of": {"carriers": "electrons"}, "method": {"name": "Boltzmann equation at a constant relaxation time, on HSE06's bands without spin–orbit coupling, as our own script fitted them to its levels and r²SCAN's", "program": "Our DFT code and BoltzTraP2 26.3.1", "known_error": "In our tests on five undoped semimetals at 300 K, it had the wrong sign in two, and missed the measured coefficients by 8 to 79 μV/K, while it gave another, Fe₂VAl, a false gap of about 1 eV. In later tests with our DFT code on ScAs and WSi₂, whose bands overlap by over 1 eV, it had the right signs, and missed their small coefficients by up to 7 μV/K. Our only test on a doped crystal whose bands overlap by over 0.1 eV in r²SCAN was Cu₃SbSe₄, which is really a semiconductor, and there it missed measured coefficients by up to 370 μV/K. Those tests were with spin–orbit coupling."}, "notes": ["Each mass is that of one parabolic band with as many electrons and the same conductivity or Seebeck coefficient. Those are of the electrons alone, and count the undoped crystal's own among them.", "While one sign of carrier conducts, the coefficient depends on how the relaxation time changes with energy, and not on its length. The second set of values has scattering in proportion to the density of states, which in doped crystals missed measurements by more, nearly always falling short, and sometimes had the wrong sign. Among undoped semimetals it had the measured sign in CoSi, NbP, NbAs, TaAs and ScAs, but on r²SCAN's bands not in Fe₂VAl.", "Doping only moves the Fermi level in the static crystal's bands, which is crude at 10²¹ per cm³. Phonon drag and polarons are left out, and whether the crystal can be so doped or so heated isn't calculated.", "The remaining notes are on the crystal's structure and ground state.", "Nd is calculated as trivalent, with its 4f electrons held in the core, so their moment and levels are left out. Its PAW file is pslibrary's, regenerated with an added f projector that was set by agreement with VASP.", "The ground state's values with spin–orbit coupling are our DFT code's without it, plus the changes that VASP finds in r²SCAN, since our DFT code can't add it with our PAW files that hold 4f electrons in the core."], "caution": "Some of these results are doubtful; see the notes after them.", "structure": {"cell": {"a": 6.37}, "sites": [["Nd", "4a", 0, 0, 0], ["Sb", "4b", 0.5, 0.5, 0.5]], "relaxed_in": "r²SCAN+rVV10", "starting_structure": "a measured one from the Crystallography Open Database"}, "values": {"net_doping_per_cm3": [1e+18, 1e+19, 1e+20, 1e+21], "seebeck_coefficient_microvolt_per_K": {"300 K": [-3, -3, -4, -9], "600 K": [-7, -7, -8, -18], "900 K": [-9, -9, -12, -26]}, "seebeck_coefficient_with_scattering_by_density_of_states_microvolt_per_K": {"300 K": [0, 0, 0, -1], "600 K": [-1, -1, -1, -3], "900 K": [-2, -2, -2, -4]}, "conductivity_over_relaxation_time_1e18_per_ohm_m_s": {"300 K": [110, 110, 110, 140], "600 K": [110, 110, 110, 140], "900 K": [110, 110, 110, 140]}, "undoped_seebeck_coefficient_microvolt_per_K": {"300 K": -3, "600 K": -7, "900 K": -9}, "undoped_seebeck_coefficient_with_scattering_by_density_of_states_microvolt_per_K": {"300 K": 0, "600 K": -1, "900 K": -2}, "undoped_conductivity_over_relaxation_time_1e18_per_ohm_m_s": {"300 K": 110, "600 K": 110, "900 K": 110}, "undoped_carriers_of_each_sign_per_cm3": {"300 K": 3.5e+20, "600 K": 3.6e+20, "900 K": 3.9e+20}, "fermi_level_above_the_conduction_band_bottom_eV": {"300 K": [0.41, 0.42, 0.44, 0.7], "600 K": [0.41, 0.41, 0.44, 0.7], "900 K": [0.41, 0.41, 0.44, 0.69]}, "conductivity_mass_in_electron_masses": {"300 K": [0.18, 0.18, 0.19, 0.25], "600 K": [0.18, 0.18, 0.19, 0.26], "900 K": [0.19, 0.19, 0.2, 0.26]}, "seebeck_mass_in_electron_masses": {"300 K": [0.41, 0.42, 0.43, 0.54], "600 K": [0.42, 0.43, 0.44, 0.55], "900 K": [0.44, 0.44, 0.45, 0.56]}, "highest_power_factor_over_relaxation_time_1e10_W_per_m_K2_s": {"300 K": 1.1, "600 K": 4.2, "900 K": 9.3}, "doping_at_that_power_factor_per_cm3": {"300 K": 1e+21, "600 K": 1e+21, "900 K": 1e+21}, "seebeck_coefficient_at_that_power_factor_microvolt_per_K": {"300 K": -9, "600 K": -18, "900 K": -26}, "overlap_of_these_bands_eV": 0.97}, "ground_state": {"method": "r²SCAN+rVV10", "program": "our DFT code", "energy_above_hull_meV_per_atom": 0, "magnetic_order_without_4f_moments": "none"}, "notes_on_the_results": {"notes": ["The bands are r²SCAN's, corrected by a fit to HSE06's own levels at 58 k-points. Near the edges the fit misses a point that is left out of it by about 1 meV, on average.", "The bands have an overlap of 0.97 eV, against an overlap of 0.95 eV in r²SCAN. A narrow gap or an overlap can change much with the method, and these results with it. The 4f electrons of Nd are held in the core. That leaves out their moments, which would scatter the carriers, and their levels, which may lie in the gap and trap them.", "Within 0.3 eV of their bottom, the conduction bands have minima at X (3 valleys). Valleys with a barrier of under 15 meV between them count as one.", "These bands leave out spin–orbit coupling, which our DFT code can't give with the PAW files that we made to hold 4f in the core. It would change the coefficient wherever it splits or moves a band's edge. In VASP's r²SCAN, the bands have an overlap of 1.10 eV with it, and an overlap of 0.93 eV without.", "BoltzTraP2 interpolated the bands from 507 k-points that symmetry leaves distinct, and misses further points in and around the overlap by about 2 meV.", "If the real crystal has a gap, even HSE06 may leave it too narrow or closed, since the structure was relaxed without one, which can move the bonds that set it.", "The undoped crystal's own electrons and holes change the coefficient by 10 μV/K or more up to 10²⁰ per cm³ at 300 K, up to 10²¹ at 600 K and up to 10²¹ at 900 K, and the second set's often at heavier doping and lower temperature too. Those values hang on the overlap, and on giving electrons and holes the same relaxation time.", "The undoped values hang on the overlap, and the coefficient above all on the assumption that electrons and holes have the same relaxation time.", "The highest power factor is sought among the dopings of 10¹⁷ to 10²¹ per cm³ that give the coefficient the carriers' own sign, and leave the Fermi level within 0.5 eV of the overlap. At 300, 600 and 900 K it is still rising at one of those limits. At 300, 600 and 900 K its coefficient is under 100 μV/K in size, so the carriers' own conduction of heat would leave a poor thermoelectric."]}, "run_times": {"this_property": ["Our DFT code, r²SCAN single point, 2 runs (2 atoms): 3 s (5×5×5 k-mesh) and 5 s (15×15×15 k-mesh) on 4 vCPUs (AMD EPYC).", "Our DFT code, r²SCAN single point with band energies, 7 runs (2 atoms, 9×9×9 k-mesh): from 4 s (bands at 132 k-points) to 6 s (bands at 241 k-points) on 4 vCPUs (AMD EPYC), summing to 33 s.", "Gaussian-process model of a hybrid's correction to the bands, 3 runs: 2 s each on 4 vCPUs, summing to 6 s.", "Our DFT code, HSE06 single point with band energies, 2 runs (2 atoms, 5×5×5 k-mesh, light settings): 33 s (bands at 20 k-points) and 57 s (bands at 28 k-points) on 16 vCPUs (AMD EPYC).", "BoltzTraP2, band interpolation and Boltzmann transport (2 atoms, 6 bands, 507 irreducible k-points): 20 s on 4 vCPUs (AMD EPYC).", "BoltzTraP2, band interpolation and search for valleys (2 atoms, 6 bands, 507 irreducible k-points): 20 s on 4 vCPUs (AMD EPYC).", "Together these used 30 vCPU-minutes."]}}